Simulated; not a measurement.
{"formula": "MgTe2O5", "space_group": "Pbcn", "property": "refractive index and optical absorption", "method": {"name": "r²SCAN by independent particles, moved to HSE06's gap, without excitons, local fields, phonons or spin–orbit coupling", "program": "dft", "known_error": "In our tests on 54 crystals with direct gaps over 1.2 eV, it missed the refractive index measured below the gap by 3% on average, while Abbe numbers were about a quarter too high, and absorption near the edge was often only half the measured."}, "notes": ["If p, d or f levels of Te form a band edge, spin–orbit coupling mixes them, which can brighten a weak or forbidden transition, though not one that parity forbids, and can shrink the spread between polarisations.", "The onsets share the error of HSE06's gap. In our tests on 150 semiconductors to which it gave 1 to 4 eV, HSE06 missed the measured gap by 0.3 eV on average, and was up to about 1 eV too narrow in ionic ones.", "The remaining notes are on the crystal's structure and ground state.", "The gap in r²SCAN is typically 20 to 30% too narrow, by our tests."], "caution": "Some of these results are doubtful; see the notes after them.", "values": {"refractive_index_at_long_wavelengths": 2.05, "electronic_permittivity": 4.21, "refractive_index_at_589_nm": 2.12, "refractive_index_at_589_nm_by_polarisation": {"along a": 2.07, "along b": 2.13, "along c": 2.17}, "birefringence_at_long_wavelengths": 0.073, "birefringence_at_589_nm": 0.092, "abbe_number": 20, "onset_of_direct_absorption_at_1_per_μm_eV": 3.86, "onset_above_band_gap_eV": 0.49, "onset_of_direct_absorption_at_10_per_μm_eV": 4.12, "direct_absorption_at_589_nm_per_μm": 0, "efficiency_of_an_ideal_solar_cell_0.5_μm_thick_by_direct_absorption_percent": 0.5}, "structure": {"cell": {"a": 7.291, "b": 10.697, "c": 5.988}, "sites": [["Mg", "4c", 0, 0.0574, 0.25], ["Te", "8d", 0.1347, 0.3455, 0.009], ["O", "4c", 0, 0.4372, 0.25], ["O", "8d", 0.1485, 0.066, 0.5504], ["O", "8d", 0.1897, 0.2051, 0.1832]], "relaxed_in": "r²SCAN", "starting_structure": "a measured one from the Crystallography Open Database"}, "ground_state": {"method": "r²SCAN", "program": "dft", "energy_above_hull_meV_per_atom": 10, "magnetic_order": "none"}, "notes_on_the_results": {"notes": ["Every transition is moved up by 0.63 eV, which makes the least direct gap 3.37 eV, as in HSE06. That is also its band gap.", "The transition across r²SCAN's least direct gap, at Γ, is forbidden or nearly so: its Kane energy 2|p|²/m is under 0.01 eV. The first transition at that point whose mean Kane energy is 1 eV or more lies 0.75 eV higher.", "Direct absorption that is under 1 per μm, but can still matter in a thick piece, begins at the least direct gap of 3.37 eV.", "Some polarisation reaches 1 per μm at 3.69 eV, and at 3.92 eV all of them do, a spread of 0.23 eV. By axis, it is first reached at 3.86 eV along a, 3.92 eV along b and 3.69 eV along c.", "Up to 10 eV, the mean ε₂, smoothed, has peaks of 5.3 at 5.6 eV, 5.1 at 6.2 eV and 4.7 at 7.1 eV.", "Spin–orbit coupling, which is left out, narrows the least direct gap by 0.05 eV, and may move the onsets by as much."]}, "run_times": {"this_property": ["HSE06 single point with band energies (32 atoms, 24 k-points, bands at 1 k-point): 55 s on 16 vCPUs (AMD EPYC).", "r²SCAN single point with independent-particle optics, 2 runs (32 atoms, 36 k-points): 27 s (1 k-point for the optics, 51 empty bands) and 10 min (99 empty bands) on 4 vCPUs (AMD EPYC).", "Together these used 58 vCPU-minutes."]}}